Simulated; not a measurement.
{"formula": "Cs2KPuBr6", "space_group": "Fm-3m", "property": "band gap", "method": {"name": "HSE06, without phonons or spin–orbit coupling", "program": "dft", "known_error": "We have no test on such magnets, and in our tests on four magnetic dioxides of actinides HSE06 missed the measured gap by 0.3 eV on average."}, "notes": ["The least direct gap is taken within one spin.", "HSE06's band edges were sought on its k-mesh, at points where the ground state's bands lie at or near their edges, and where its own levels pointed to a narrower gap. So a place that symmetry doesn't fix is usually taken from those bands, and is only rough.", "Spin–orbit coupling, which is left out, splits a partly filled f shell, and may change this gap markedly.", "Coordinates of k are in the reciprocal axes of the conventional cell.", "The remaining notes are on the crystal's structure and ground state.", "A partly filled 5f shell has several states in r²SCAN, and a calculation can end in one that is up to 0.1 eV per atom above the lowest, with another gap and another ranking of the magnetic orders.", "r²SCAN puts the filled 5f levels of plutonium too high and the empty ones too low, so the real gap may be much wider than r²SCAN's, as it was by 1.5 to 2 eV in our tests of three dioxides.", "r²SCAN+rVV10 can choose the wrong magnetic order, or give one to a crystal that really has none."], "caution": "The crystal's structure or ground state is in some doubt; see the notes after the results.", "structure": {"cell": {"a": 11.784}, "sites": [["Cs", "8c", 0.25, 0.25, 0.25], ["K", "4a", 0, 0, 0], ["Pu", "4b", 0.5, 0.5, 0.5], ["Br", "24e", 0.2591, 0, 0]], "relaxed_in": "r²SCAN+rVV10", "starting_structure": "a guess, made by putting other elements into another crystal's structure, and relaxing or resizing it with learned potentials"}, "values": {"band_gap_eV": 3.54, "gap_type": "indirect", "valence_top_at": "Γ", "conduction_bottom_at": "near k = (0.5, 0.5, 0)", "least_direct_gap_eV": 3.61, "least_direct_gap_at": "Γ", "band_gap_with_spin_orbit_eV": null}, "ground_state": {"method": "r²SCAN+rVV10", "program": "dft", "energy_above_hull_meV_per_atom": 36, "band_gap_eV": 1.13, "band_gap_with_spin_orbit_eV": 0.87, "magnetic_order": "ferromagnetic", "kind_of_order_is_decided_in_this_method": false}, "notes_on_the_results": {"notes": ["Both edges belong to the majority spin.", "HSE06 with spin–orbit coupling isn't set up here for magnets. The change that the coupling makes in r²SCAN+rVV10 would leave a gap of 3.29 eV, but what it does to this partly filled shell there needn't hold in HSE06.", "The remaining notes are on the crystal's structure and ground state.", "The ground state's moments on plutonium are the spins alone, without the orbital moments that spin–orbit coupling brings. The real moments on plutonium, and their order, may be quite different, or they may vanish.", "The magnetic order is undecided, since the lowest states are too close to rank with confidence.", "A distortion to a lower symmetry strains the crystal by up to 0.3%, which is averaged out in the structure that is given."]}, "run_times": {"this_property": ["HSE06 single point with band energies, 2 runs (10 atoms, 16 k-points, bands at 5 k-points, spin-polarised): 2.6 to 2.9 min each on 16 vCPUs (Intel Xeon).", "PBEsol+U single point, 2 runs (10 atoms, 2×2×2 k-mesh, spin-polarised): 17 to 18 s each on 4 vCPUs (Intel Xeon).", "PBEsol+U search for the lowest filling of the orbitals (10 atoms, 2×2×2 k-mesh, spin-polarised, light settings): 52 s on 4 vCPUs (Intel Xeon).", "Together these used 93 vCPU-minutes."]}}